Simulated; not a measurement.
{"formula": "Ta6RuGa", "space_group": "Pm-3", "property": "optical response and colour of a metal", "method": {"name": "r²SCAN", "program": "dft", "known_error": "In our tests on 21 metals, its reflectance near 633 nm missed the measured one by 4 percentage points in the median, but by 19 to 28 in copper, TiN and AuAl₂, and in an earlier test by 38 in VN."}, "notes": ["The spectrum is that of independent particles, without local fields or spin–orbit coupling. The free electrons' damping isn't calculated, but taken as 0.1 eV. The transitions between bands are smeared by 0.1 eV, and their lifetimes, which would smooth peaks and dips, are left out.", "A reflectance is a flat surface's at normal incidence, and the colour is that of its mirror reflection in daylight. They and ε are means over polarisations. The film is free-standing and has that mean ε, and the sunlight is AM1.5G. The sphere is far smaller than the wavelength, and a value for a range is a mean over photon energy. The dip is the lowest clear local minimum from 390 to 750 nm, and its place is only rough.", "The lowest plasmon is taken as the first energy at which ε₁ rises through zero with an ε₂ under 2, or under 5 if that zero is sharp. The strongest peak of energy loss can lie far higher. Over 8 eV ε₁ often grazes zero, so the plasmon can be many eV wide, and another zero could have counted. Its energy hasn't been tested against measurement."], "values": {"unscreened_plasma_energy_of_free_electrons_eV": 4.0, "lowest_plasmon_eV": 21.03, "interband_onset_eV": null, "reflectance_percent": {"450 nm": 59, "550 nm": 69, "633 nm": 69, "650 nm": 69}, "permittivity_at_633_nm": {"ε1": -11, "ε2": 41}, "dip_in_reflectance": {"wavelength_nm": 420, "reflectance_percent": 56}, "interband_ε2": {"0.5 eV": 81, "0.75 eV": 59, "1 eV": 47, "1.25 eV": 47, "1.5 eV": 50, "2 eV": 39, "3 eV": 19, "5 eV": 11}, "plasmonic_quality_−ε1/ε2_at_633_nm": 0.26, "colour_CIELAB": {"L*": 86, "a*": -1, "b*": 8, "C*": 8}, "sunlight_absorbed_by_an_opaque_piece_percent": 34, "daylight_through_a_10_nm_film_percent": 13, "absorption_of_a_small_sphere_in_water_um2_per_um3": {"400 to 700 nm": 11, "700 to 1350 nm": 2.7}, "mean_interband_ε2_from_800_to_2500_nm": 54}, "structure": {"cell": {"a": 5.144}, "sites": [["Ta", "6f", 0.2467, 0, 0.5], ["Ru", "1a", 0, 0, 0], ["Ga", "1b", 0.5, 0.5, 0.5]], "relaxed_in": "r²SCAN", "starting_structure": "a calculated one from the Alexandria database"}, "ground_state": {"method": "r²SCAN", "program": "dft", "energy_above_hull_meV_per_atom": 43, "magnetic_order": "none"}, "notes_on_the_results": {"notes": ["The mean ε₁ first rises through zero at 0.78 eV, but with an ε₂ of 60 that is too damped to count as a plasmon. The lowest zero that is sharp, or has little loss, is the plasmon at 21.03 eV.", "The mean ε₂ of the transitions between bands is already over 1 at 0.3 eV, the lowest energy that is looked at, so no onset is given. A clear window, in which it stays under 1 just above the plasmon, is looked for only where the plasmon lies under 5 eV.", "The absorption of a small sphere of it in water has no strong, clear peak between 0.5 and 5 eV, but rises to 44 μm² per μm³ by 5 eV. The sphere's plasmon needs ε₁ near −3.5 and a small ε₂."]}, "run_times": {"this_property": ["r²SCAN single point with independent-particle optics (8 atoms, 432 k-points, 131 bands, k·p interpolation between the k-points): 2.0 min on 4 vCPUs (Intel Xeon)."]}}